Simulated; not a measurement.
{"formula": "RhGeS3", "space_group": "P2_1/m", "property": "one free layer's structure and bands, and the energy to peel it off the crystal", "method": {"name": "r²SCAN+rVV10", "program": "dft", "known_error": "In our tests its exfoliation energies lay within the wide scatter of measurements for three crystals and 35% under the one measurement for a fourth, and of gapless layers only graphene has been compared, whose work function it put 0.3 eV too low."}, "notes": ["The layer's values leave out spin–orbit coupling.", "The shortest contact between the crystal's layers is S–S.", "The layer was relaxed with about 14 Å of vacuum between its images, keeping its symmetry, and wasn't tested for distortions or unstable vibrations. Its cell is converged to about 0.3% by its stress, with any steps made between relaxations in fixed cells.", "The space group and the ground state are the bulk crystal's, as are the sizes of the errors in the later notes, though their warnings about the method hold for the layer too."], "caution": "Some of these results are doubtful; see the notes after them.", "values": {"exfoliation_energy_meV_per_Å2": 21.3, "exfoliation_energy_meV_per_atom": 45, "exfoliation_energy_from_a_better_stacking_meV_per_Å2": 23.9, "layer_band_gap_eV": 0.0, "layer_states_at_fermi_level_per_eV_per_atom": 0.32, "layer_work_function_eV": 5.71, "layer_magnetic_order": "none", "layer_thickness_between_outermost_nuclei_Å": 5.66, "layer_strain_when_freed_percent": {"least": -0.2, "greatest": 0.1}, "layer_spacing_in_the_crystal_Å": 8.62, "shortest_contact_between_layers_Å": 3.63}, "structure": {"free_layer": {"layer_group_in_its_standard_setting": "p2_1/m11", "cell": {"a": 3.506, "b": 6.066, "gamma": 90.0}, "columns": ["element", "x", "y", "height_Å"], "atoms": [["Rh", 0.25, 0.9251, -1.484], ["Rh", 0.75, 0.075, 1.484], ["Ge", 0.75, 0.4235, -1.717], ["Ge", 0.25, 0.5765, 1.717], ["S", 0.25, 0.6025, -2.832], ["S", 0.75, 0.0846, -2.743], ["S", 0.75, 0.779, -0.114], ["S", 0.25, 0.221, 0.114], ["S", 0.25, 0.9154, 2.743], ["S", 0.75, 0.3975, 2.832]], "relaxed_in": "r²SCAN+rVV10"}, "bulk_crystal": {"cell": {"a": 6.081, "b": 3.501, "c": 8.617, "beta": 90.69}, "sites": [["Rh", "2e", 0.0794, 0.25, 0.1722], ["Ge", "2e", 0.4161, 0.25, 0.8002], ["S", "2e", 0.0765, 0.25, 0.6804], ["S", "2e", 0.4049, 0.25, 0.3276], ["S", "2e", 0.7796, 0.25, 0.9883]], "relaxed_in": "r²SCAN+rVV10", "starting_structure": "a calculated one from the Alexandria database"}}, "ground_state": {"method": "r²SCAN+rVV10", "program": "dft", "energy_above_hull_meV_per_atom": 71, "magnetic_order": "none"}, "notes_on_the_results": {"notes": ["By an estimate from runs of rigid layers, the crystal would gain 2.6 meV/Å² by sliding its layers to another stacking."]}, "run_times": {"this_property": ["r²SCAN+rVV10 single point, 14 runs (10 atoms): from 8 s (144 k-points, cell with vacuum) to 34 s (1,152 k-points) on 16 vCPUs (AMD EPYC), summing to 5.0 min.", "r²SCAN+rVV10 relaxation in a fixed cell, 4 runs (10 atoms, 144 k-points, cell with vacuum): from 14 s to 15 s (both of those: 5 steps) on 16 vCPUs (AMD EPYC), summing to 57 s.", "r²SCAN+rVV10 single point with band energies (10 atoms, 144 k-points, bands at 176 k-points, cell with vacuum): 12 s on 16 vCPUs (AMD EPYC).", "Together these used 98 vCPU-minutes."]}}